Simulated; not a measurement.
{"formula": "Rb2C6O4Br2·2H2O", "space_group": "P2_1/c", "property": "electronic permittivity and Born charges", "method": {"name": "HSE06 perturbation theory, with the ions held, on the structure from r²SCAN+rVV10", "program": "dft", "known_error": "In our tests of HSE06 on 19 crystals without moments, the electronic permittivity was typically 2% from the measured one, and at worst 35% too low, but no tested crystal was molecular or hydrogen-bonded."}, "notes": ["The indices and the reflectance, at normal incidence, hold well below the gap and above the vibrations, and the polarisability is by Clausius and Mossotti's relation. A single permittivity is a mean over directions, and the single index and the reflectance follow from the mean electronic permittivity. The principal indices are listed lowest first, and the birefringence is their spread.", "Tensors have x along a and y in the plane of a and b, and a Born tensor is that of the atom at its site's listed position, with a row for each direction of the field. An element's sites are numbered in the structure's order.", "The structure's stability wasn't tested in HSE06.", "The remaining notes are on the crystal's structure and ground state.", "The gap in r²SCAN+rVV10 is typically 20 to 30% too narrow, by our tests."], "caution": "Some of these results are doubtful; see the notes after them.", "structure": {"cell": {"a": 3.899, "b": 9.417, "c": 15.184, "beta": 100.51}, "sites": [["Rb", "4e", 0.1274, 0.1624, 0.2989], ["H", "4e", 0.4936, 0.0715, 0.7547], ["H", "4e", 0.4042, 0.1436, 0.6615], ["C", "4e", 0.3748, 0.643, 0.4956], ["C", "4e", 0.3737, 0.5667, 0.5744], ["C", "4e", 0.4899, 0.5877, 0.4202], ["O", "4e", 0.2721, 0.6147, 0.6423], ["O", "4e", 0.344, 0.0629, 0.6954], ["O", "4e", 0.4904, 0.6524, 0.3487], ["Br", "4e", 0.2231, 0.6649, 0.9915]], "relaxed_in": "r²SCAN+rVV10", "starting_structure": "a measured one from the Crystallography Open Database"}, "values": {"electronic_permittivity": 2.93, "refractive_index": 1.71, "principal_refractive_indices": [1.559, 1.753, 1.812], "birefringence": 0.253, "reflectance_below_the_gap": 0.069, "electronic_polarisability_Å3_per_formula_unit": 25.6, "electronic_permittivity_tensor": [[2.57, 0, -0.32], [0, 3.07, 0], [-0.32, 0, 3.14]], "born_charges_e": [{"site": "Rb", "mean": 1.38, "tensor": [[1.27, -0.13, -0.16], [0, 1.28, 0.21], [-0.07, 0.31, 1.58]]}, {"site": "H1", "mean": 0.71, "tensor": [[0.32, -0.04, 0.01], [-0.06, 0.31, -0.06], [0.33, 0.04, 1.49]]}, {"site": "H2", "mean": 0.56, "tensor": [[0.42, 0.15, -0.08], [0.05, 0.7, -0.21], [-0.12, -0.46, 0.57]]}, {"site": "C1", "mean": -0.55, "tensor": [[-0.59, -0.38, 0.61], [-0.39, 0.71, -0.01], [0.66, 0.1, -1.77]]}, {"site": "C2", "mean": 1.13, "tensor": [[0.73, -0.11, -0.69], [0.12, 0.31, -0.19], [-1.09, 0.47, 2.33]]}, {"site": "C3", "mean": 1.25, "tensor": [[0.76, 0.22, -0.96], [-0.08, 0.48, -0.01], [-0.67, -0.71, 2.49]]}, {"site": "O1", "mean": -1.5, "tensor": [[-1.05, 0.36, 0.54], [0.12, -0.9, -0.2], [0.68, -0.76, -2.56]]}, {"site": "O2", "mean": -1.22, "tensor": [[-0.88, 0.02, 0.11], [0.07, -1.12, 0.17], [-0.1, 0.25, -1.66]]}, {"site": "O3", "mean": -1.44, "tensor": [[-0.83, -0.36, 0.63], [-0.06, -1.12, 0.37], [0.37, 1.05, -2.38]]}, {"site": "Br", "mean": -0.3, "tensor": [[-0.15, -0.22, -0.01], [-0.22, -0.66, 0], [0, 0.01, -0.09]]}]}, "ground_state": {"method": "r²SCAN+rVV10", "program": "dft", "energy_above_hull_meV_per_atom": 250, "magnetic_order": "none"}, "notes_on_the_results": {"notes": ["Those differ slightly, which adds to the error of any difference between the runs, and can by itself fail a check.", "The field's k-mesh was a little too coarse. So HSE06's response is corrected by two thirds of the change that r²SCAN shows from that mesh to a converged one, since HSE06's electronic permittivity changed by about that share in our tests. Uncorrected, the mean electronic permittivity is 2.91.", "The remaining notes are on the crystal's structure and ground state.", "Its volume ends 5% smaller than in the measured structure from which it began."]}, "run_times": {"this_property": ["HSE06 single point (40 atoms, 8 k-points): 24 s on 16 vCPUs (Intel Xeon).", "HSE06 DFPT permittivity and Born charges with their ground state (40 atoms, 8 k-points): 13 min on 32 vCPUs (Intel Xeon).", "r²SCAN DFPT permittivity and Born charges with their ground state (40 atoms, 8 k-points): 2.2 min on 16 vCPUs (Intel Xeon).", "r²SCAN DFPT permittivity and Born charges with their ground state (40 atoms, 36 k-points, further k-points of its own for the field's response): 52 s on 16 vCPUs (Intel Xeon).", "Together these used 7.6 vCPU-hours."]}}